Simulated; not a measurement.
{"formula": "Pb2CdTeO6", "space_group": "C2/c", "property": "lattice thermal conductivity", "of": {"temperature_K": 300}, "method": {"name": "the phonons' Boltzmann equation with three-phonon, four-phonon and isotope scattering, and wave-like tunnelling between branches, on forces from r²SCAN", "program": "The DFT code, phono3py 4.13 and FourPhonon 1.3, with our own scripts for the force constants", "known_error": "In our test of r²SCAN near 300 K on 7 crystals with such strongly damped phonons, it was typically a factor of 1.4 from the measured value, and mostly too low."}, "notes": ["The crystal is taken as perfectly ordered, and any mixing of its elements on one kind of site, as in a solid solution, would usually lower the conductivity, and greatly if their masses differ widely.", "The conductivity is a mean over directions, for the perfect lattice as it is at 0 K, whether or not that survives to this temperature.", "The force constants were fitted to the forces in 70 randomly displaced supercells, with Born charges found by perturbation theory with r²SCAN.", "The strongest bonds set the cubic forces' share, which says little of a loosely held atom.", "The carriers' medians are weighted by the heat that each mode carries, and that of the free path needn't be the product of the other two. These medians follow whichever modes still carry the heat, so more scattering can raise them.", "Branches are counted from the lowest at each wavevector.", "The phonons' mesh has 350 wavevectors, and a listed mode's share of the heat is that of all its equivalent wavevectors together. The modes nearest Γ also stand for the longer waves that the mesh misses, so their shares, and those of the lowest frequencies, depend on the mesh.", "Tunnelling between branches is in the conductivity, and is left out of the shares of the heat and of the medians.", "Wavevectors q are in the reciprocal axes of the conventional cell.", "The vibrations are calculated without spin–orbit coupling, which can shift them with such heavy atoms.", "The remaining notes are on the crystal's structure and ground state.", "The gap of an oxide of Zn, Cd, In or tetravalent Sn in r²SCAN is often half the real one."], "caution": "Some of these results are doubtful; see the notes after them.", "structure": {"cell": {"a": 10.112, "b": 5.728, "c": 10.21, "beta": 107.28}, "sites": [["Pb", "8f", 0.1294, 0.2304, 0.6219], ["Cd", "4e", 0, 0.2552, 0.25], ["Te", "4c", 0.25, 0.25, 0], ["O", "8f", 0.0992, 0.1992, 0.0785], ["O", "8f", 0.1553, 0.05, 0.8493], ["O", "8f", 0.1642, 0.4733, 0.3998]], "relaxed_in": "r²SCAN", "starting_structure": "a calculated one from the Open Quantum Materials Database"}, "values": {"conductivity_W_per_m_K": 1.2, "conductivity_by_axis_W_per_m_K": {"a": 1.2, "b": 1.2, "c": 1.4}, "principal_conductivities_W_per_m_K": [1.1, 1.2, 1.4], "isotopically_pure_conductivity_W_per_m_K": 1.2, "conductivity_in_100_nm_grains_W_per_m_K": 1.1, "conductivity_by_axis_within_one_100_nm_grain_W_per_m_K": {"a": 1.0, "b": 1.1, "c": 1.2}, "frequency_below_which_heat_is_carried_in_100_nm_grains_cm-1": {"50%": 42, "90%": 354}, "percent_of_heat_by_the_lowest_three_branches_in_100_nm_grains": 58, "lattice_thermal_diffusivity_mm2_per_s": 0.51, "isochoric_heat_capacity_MJ_per_m3_K": 2.42, "heat_carriers": {"median_free_path_nm": 11, "median_speed_km_per_s": 1.8, "median_lifetime_ps": 5.9, "percent_of_heat_capacity_that_carries_half_the_heat": 0.59}, "frequency_below_which_heat_is_carried_cm-1": {"50%": 35, "90%": 242}, "percent_of_heat_by_frequency_cm-1": {"0 to 50": 66, "50 to 100": 11, "100 to 150": 7, "150 to 200": 4, "200 to 250": 1, "250 to 300": 0, "300 to 350": 1, "350 to 400": 2, "400 to 450": 2, "over 450": 5}, "percent_of_heat_by_branch": {"1": 21, "2": 23, "3": 21, "4": 3, "5": 2, "6": 1, "7 to 60": 30}, "modes_that_carry_the_most_heat": [{"branch": 3, "at": "q = (1/5, 0, 0)", "equivalent_wavevectors": 2, "frequency_cm-1": 28, "speed_km_per_s": 3.9, "lifetime_ps": 21, "percent_of_heat": 5.2}, {"branch": 3, "at": "q = (0, 0, 1/5)", "equivalent_wavevectors": 2, "frequency_cm-1": 31, "speed_km_per_s": 4.3, "lifetime_ps": 16, "percent_of_heat": 4.9}, {"branch": 3, "at": "q = (1/5, 0, −1/5)", "equivalent_wavevectors": 2, "frequency_cm-1": 33, "speed_km_per_s": 3.8, "lifetime_ps": 12, "percent_of_heat": 2.8}, {"branch": 1, "at": "q = (1/5, 0, −1/5)", "equivalent_wavevectors": 2, "frequency_cm-1": 17, "speed_km_per_s": 2.0, "lifetime_ps": 35, "percent_of_heat": 2.5}, {"branch": 2, "at": "q = (0, 0, 1/5)", "equivalent_wavevectors": 2, "frequency_cm-1": 16, "speed_km_per_s": 2.2, "lifetime_ps": 28, "percent_of_heat": 2.2}, {"branch": 2, "at": "q = (0, 1/7, 0)", "equivalent_wavevectors": 2, "frequency_cm-1": 20, "speed_km_per_s": 2.4, "lifetime_ps": 18, "percent_of_heat": 2.2}, {"branch": 2, "at": "q = (0, 1/7, 1/5)", "equivalent_wavevectors": 4, "frequency_cm-1": 24, "speed_km_per_s": 2.0, "lifetime_ps": 16, "percent_of_heat": 2.1}, {"branch": 3, "at": "q = (0, 1/7, 0)", "equivalent_wavevectors": 2, "frequency_cm-1": 33, "speed_km_per_s": 3.5, "lifetime_ps": 7.6, "percent_of_heat": 2.1}], "heat_capacity_weighted_anharmonic_linewidth_percent_of_frequency": 5.8, "cubic_forces_at_classical_thermal_displacements_percent_of_harmonic": 15, "four_phonon_percent_of_heat_carrying_phonons_scattering": 14, "tunnelling_percent_of_conductivity": 33}, "ground_state": {"method": "r²SCAN", "program": "dft", "energy_above_hull_meV_per_atom": 5, "magnetic_order": "none"}, "notes_on_the_results": {"notes": ["The direction of the lowest principal value lies 12° from the normal to b and c.", "The conductivity would be 12% higher without four-phonon scattering, and unchanged in the relaxation-time approximation.", "Our own correction for the longest sound waves, which phono3py's mesh samples poorly, gives 11% of the conductivity.", "The grains' walls are taken to scatter every phonon. The conductivity in grains includes 0.41 W/(m K) of tunnelling, which was calculated again with the walls' scattering added to the modes' widths. The values by axis within one grain include tunnelling.", "Tunnelling isn't calculated again for the mean values without four-phonon scattering and with one isotope of each element, but is held at 0.41 W/(m K).", "By the fitted force constants, the lowest optical mode at Γ is 51 cm⁻¹, moving the atoms mostly along a, with 80% of its kinetic energy on Pb and 10% on Te; and the lowest mode of the waves that double the cell, at q = (0, 0, 1/2), is 31 cm⁻¹, moving the atoms mostly along a, with 62% of its kinetic energy on Pb, 14% on Cd, 14% on Te and 11% on O. Under 40 cm⁻¹ the fit can be off by tens of cm⁻¹, and can hide a weak instability. A mode can be low because its atoms are heavy, so these shares needn't show which atom is held most loosely.", "At 300 K its phonons are strongly damped. Heat then also shifts their frequencies, which is left out, and can change the value by a third or more.", "A separate calculation of its harmonic spectrum, by frozen waves, found no imaginary mode at its own wavevectors."]}, "run_times": {"this_property": ["Drawing of randomly displaced supercells: 2 s on 4 vCPUs (AMD EPYC).", "r²SCAN single point, 72 runs: from 9 s (80 atoms, 3 k-points) to 26 s (100 atoms, 6 k-points) on 16 vCPUs (AMD EPYC), summing to 19 min.", "r²SCAN single point, 2 runs (60 atoms, 3 k-points): 12 to 29 s each on 4 vCPUs (AMD EPYC).", "r²SCAN DFPT permittivity and Born charges with their ground state (20 atoms, 64 k-points, further k-points of its own for the field's response): 16 s on 16 vCPUs (AMD EPYC).", "phono3py and FourPhonon, phonon Boltzmann transport with three-phonon scattering and randomly sampled four-phonon processes, after a fit of force constants to given forces (20 atoms, 350 three-phonon q-points): 5.3 min on 16 vCPUs (AMD EPYC).", "Together these used 6.7 vCPU-hours."]}}